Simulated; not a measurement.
{"formula": "Ti3Te4", "space_group": "P6_3/m", "property": "Bader charges", "method": {"name": "r²SCAN+rVV10, with Bader's analysis of the density", "program": "our DFT code", "known_error": "In our tests on over 100 crystals, our DFT code's and VASP's mean charges of an element differed by 0.01 e in the median, and by about 0.3 e at most, in perchlorates, where our DFT code's match a calculation with all the electrons."}, "notes": ["Sites are numbered by element in the order of the structure's list, and are given only where an element's atoms differ by 0.05 e or more.", "A Bader charge is not an oxidation state: in a salt it's usually smaller, and in an alloy it also counts how the atoms share the space.", "Our own script averages the atoms' charges, and gives any maximum of the density on a bond between two like atoms of a non-metal or metalloid to those atoms.", "Electrons between the atoms, as in an electride, count as an atom's unless the density has a maximum there.", "The values leave out spin–orbit coupling."], "caution": "The crystal's structure or ground state is in some doubt; see the notes after the results.", "values": {"mean_charges_e": {"Ti": 1.35, "Te": -1.01}, "charges_of_unlike_sites_e": {"Te1": -1.16, "Te2": -0.96}, "mean_basin_volumes_Å3": {"Ti": 11.6, "Te": 35.7}}, "structure": {"cell": {"a": 10.523, "c": 3.869}, "sites": [["Ti", "6h", 0.4909, 0.1227, 0.25], ["Te", "2c", "1/3", "2/3", 0.25], ["Te", "6h", 0.3419, 0.2915, 0.25]], "relaxed_in": "r²SCAN+rVV10", "starting_structure": "a guess, made by putting other elements into another crystal's structure, and relaxing or resizing it with learned potentials"}, "ground_state": {"method": "r²SCAN+rVV10", "program": "our DFT code", "energy_above_hull_meV_per_atom": 12, "magnetic_order": "ferrimagnetic", "kind_of_order_is_decided_in_this_method": false}, "notes_on_the_results": {"notes": ["The basins leave out 4% of the cell, where the density is under 0.001 electrons per bohr³.", "The remaining notes are on the crystal's structure and ground state.", "The crystal lies 12 meV per atom above another structure of this formula, one from the Materials Project in space group C2/m.", "The magnetic order is undecided, since the lowest states are too close to rank with confidence. Only some starts reach its moments, and DFT often gives such a metal moments that the real one lacks, so this one's may not be real.", "In its magnetic order, a distortion strains the crystal by up to 0.5% and shifts atoms by up to 0.02 Å, which is averaged out in the structure that is given."]}, "run_times": {"this_property": ["Our DFT code, r²SCAN+rVV10 single point with Bader charges (14 atoms, 468 k-points, spin-polarised): 3.0 min on 16 vCPUs (AMD EPYC)."]}}